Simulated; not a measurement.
{"formula": "Ni7GeP2", "space_group": "I4/mmm", "property": "magnetic ground state among collinear orders", "method": {"name": "r²SCAN", "program": "dft", "known_error": "On metals of V to Ni other than oxides and halides in our tests, it told rightly whether a magnet has a net moment or is an antiferromagnet in 82 of 96, made strong magnets' net moments 14% too large on average, and gave moments to 13 of 22 that have no magnetic order. Its competing phases and elements may have used any of our builds. Put on one zero, their energies agreed within 0.13 meV per atom in nine of ten, but about one magnetic run in fifty ended in another state."}, "notes": ["The moments are spins alone, and a site's is that within a sphere whose radius is about 0.4 of its atom's shortest bond.", "A label such as Ni1 counts that element's sites, in the structure's order.", "The polarisation is averaged over about 0.1 eV."], "caution": "Some of these results are doubtful; see the notes after them.", "values": {"magnetic_order": "ferromagnetic", "kind_of_order_is_decided_in_this_method": false, "net_moment_μB_per_formula_unit": 0.54, "magnetisation_T": 0.055, "site_moments_μB": {"Ni1": -0.04, "Ni2": 0.1, "Ni3": 0.1}, "spin_polarisation_at_fermi_level_percent": 11, "list_of_orders": [{"order": "parallel spins", "energy_meV_per_magnetic_atom": 0}, {"order": "no moments", "energy_meV_per_magnetic_atom": 1.5}]}, "structure": {"cell": {"a": 3.622, "c": 17.4}, "sites": [["Ni", "2a", 0, 0, 0], ["Ni", "4d", 0, 0.5, 0.25], ["Ni", "8g", 0, 0.5, 0.1001], ["Ge", "2b", 0, 0, 0.5], ["P", "4e", 0, 0, 0.1724]], "relaxed_in": "r²SCAN", "starting_structure": "a calculated one from the Alexandria database"}, "ground_state": {"method": "r²SCAN", "program": "dft", "energy_above_hull_meV_per_atom": 2}, "notes_on_the_results": {"notes": ["By their coarse meshes of k-points, the list's energies can be several meV off.", "The magnetic order is undecided, since the lowest states are too close to rank with confidence. One of them has no moments, and the values are for another. DFT often gives a metal weak moments that the real one lacks, so this one's may not be real.", "No state is clearly lower than this one, of those found from seven collinear starts. The list's distances and energies, per magnetic atom, are from rougher runs with fewer k-points, on the structure relaxed from parallel spins. With the full k-points, and relaxed only where that promised a gain, the best other state lies 1.0 meV per magnetic atom higher. One rougher run, whose opposed spins are slight within the atomic spheres, ended 0.1 meV per magnetic atom above parallel spins, and isn't counted among the other states. The atoms that count as magnetic here are 6/7 of the Ni."]}}